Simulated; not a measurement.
{"title": "Dissociative adsorption, on bare Ag(111): CoCp(CO)₂ dissociates at its bond to CO", "sort": "dissociative adsorption", "process": "Steps of this sort occur in chemical vapour and atomic layer deposition. These molecules and this surface are one of many combinations that were calculated for comparison, and need not be a working process.", "equation": "CoCp(CO)₂ → Co(C₅H₅)(CO)* + CO*", "notation": "A star marks what is bound to the surface. Cp is cyclopentadienyl and CO is carbonyl.", "surface": "bare Ag(111)", "molecules": ["CoCp(CO)₂, dicarbonyl(cyclopentadienyl)cobalt"], "series": [{"series": "on several surfaces: CoCp(CO)₂ dissociates at its bond to CO", "what_changes": "the surface", "here": "bare Ag(111)"}], "method": {"slab": "The slab was cut from the bulk crystal, with 4 atomic layers. The lowest 2 are held at the bulk's places. The cell has r²SCAN+rVV10's own lattice constants. For this record DFT relaxed all but the 32 held atoms of the slab's 64 (Ag₆₄), in a periodic cell of 11.53 by 11.53 Å at 120° (1.15 nm²) that is 25 Å high.", "dft": "Plane-wave PAW DFT in our DFT code, with a cutoff of 540 eV (around which the plane waves fade out), a 4×4 mesh of k-points shifted from Γ by 0.5 and 0.5 of a step, Gaussian smearing of 0.2 eV and a dipole correction. Each gas is one molecule in a box, at the same cutoff. Structures were converged on r²SCAN+rVV10's own forces, to 0.03 eV/Å unless a doubt says otherwise, by our optimiser, in which a learned potential only chooses the next point. Each energy is then a single point with a search for lower electronic states, magnetic ones included. The values in rev-vdW-DF2 and RPBE are such single points on r²SCAN+rVV10's structures, and not those methods' own minima or saddles. RPBE has no dispersion term, so can put a state that dispersion binds, as it does a large adsorbed molecule, far too high.", "search": "Paths were searched with the potential PET-MAD (PET-MAD-S 1.6, learned from r²SCAN without spin), with D3(BJ) added. From 4 choices of reacting atoms it relaxed 212 poses with the bonds half made, tried to climb from 24 of them to saddles, and drove the bonds from 20 other starts, and found 44 paths, repeats included. The choices were of these sorts: over one Ag atom; with the molecule's Co brought to an Ag atom bonded to nine Ag, and its C to an Ag atom bonded to nine Ag. A second learned potential made 135 further searches for saddles and relaxed 200 poses of the adsorbed gas. 8 of the lowest paths were then tried in DFT. The record gives one that runs downhill from the gas if there is one, and otherwise the lowest, preferring those without side reactions. Each saddle has a negative curvature in DFT, and was followed down on both sides. A lower path, or another reaction altogether, may exist. Any barrier between the gas and the path's start wasn't searched for in DFT.", "zero_point_terms": "They are harmonic, from the vibrations of 17 atoms at and around the reacting bonds, with all the others held. Each is for r²SCAN+rVV10's own states, and needn't suit a method whose value is between others.", "warnings": "The optimiser's points go through the program's interface for dynamics, which can warn of a trajectory's energy whenever the search jumps to an unrelated structure. A real change of electronic state at a given structure shows against its single point, and is then listed as a doubt."}, "known_errors": ["This sort of step missed our check against measurements. Against 10 barriers from the gas to the dissociation of H₂, CH₄ and NH₃ on elemental metals, derived from experiments, r²SCAN+rVV10 was off by 0.34 eV on average (55% of their mean size), and too low in 9. Of 24 differences over 0.3 eV between those cases, r²SCAN+rVV10 had the right sign in 24, and was off by 0.26 eV (35%) on average. Most of the references are for a rigid face, where ours relaxes. That of H₂ on Ru is on the way in from the gas, where ours is a later saddle. No precursor was checked.", "In 97 random steps of this kind, searched with one potential, a second search with twice the tries found a path more than 0.1 eV lower, or one with no barrier, in 16, where barriers averaged 0.9 eV. Three slower ones hadn't ended, and neither search can find a mechanism that wasn't among its routes.", "On our structures, mostly of non-metals, VASP's single points repeated 133 of r²SCAN+rVV10's barriers to 0.008 eV on average (1% of their mean size), and 159 reaction energies to 0.012 eV (1%). A finer k-mesh moved such values by under 0.01 eV on average (under 1%), and by 0.17 eV at most.", "Energies are electronic ones, extrapolated to no smearing, with no zero-point, thermal or entropy terms and no spin–orbit coupling. They hold for this slab and coverage, and the slab's size wasn't varied for this case."], "reacting_bonds": {"site_and_mechanism": "with the molecule's Co brought to an Ag atom bonded to nine Ag, and its C to an Ag atom bonded to nine Ag", "bonds_to_break": ["Co65–C76"], "pairs_that_the_search_drew_together": ["Co65–Ag53", "C76–Ag52"]}, "outcome": "One saddle was found on the path.", "values": [{"quantity": "barrier", "definition": "The energy of the saddle less that of the adsorbed complex. The path itself starts 0.08 eV above the latter, and no barrier between those two was calculated.", "eV": {"r²SCAN+rVV10": 0.71, "rev-vdW-DF2": 0.84, "RPBE": 1.16}, "agreement": "The slab's 2 methods with dispersion span 0.13 eV, or 18% of r²SCAN+rVV10's value.", "zero_point_term_to_add_eV": {"r²SCAN+rVV10": -0.09}}, {"quantity": "saddle's energy from the gas", "definition": "The energy of the saddle less that of the reactants apart. It's negative where the saddle lies below the gas's level.", "eV": {"r²SCAN+rVV10": -0.08, "rev-vdW-DF2": 0.32, "RPBE": 1.68}, "agreement": "The slab's 2 methods with dispersion disagree on the sign, and span 0.40 eV. RPBE, without dispersion, has the opposite sign to r²SCAN+rVV10.", "zero_point_term_to_add_eV": {"r²SCAN+rVV10": -0.09}}, {"quantity": "reverse barrier", "definition": "The energy of the saddle less that of the path's end.", "eV": {"r²SCAN+rVV10": 0.12, "rev-vdW-DF2": 0.19, "RPBE": 0.17}, "agreement": "The slab's 2 methods with dispersion span 0.07 eV, or 58% of r²SCAN+rVV10's value.", "zero_point_term_to_add_eV": {"r²SCAN+rVV10": 0.0}}, {"quantity": "largest rise", "definition": "Each method's own largest rise from one state to a later one, between the reactants and the products, among the states that it calculated. In r²SCAN+rVV10 it's from the adsorbed complex to the saddle.", "eV": {"r²SCAN+rVV10": 0.71, "rev-vdW-DF2": 0.84, "RPBE": 1.68}, "agreement": "The slab's 2 methods with dispersion span 0.13 eV, or 18% of r²SCAN+rVV10's value.", "zero_point_term_to_add_eV": {"r²SCAN+rVV10": -0.09}}, {"quantity": "adsorption energy", "definition": "The energy of the adsorbed complex less that of the reactants apart. It's negative where the gas binds, before it reacts. Only places near the reacting sites were searched.", "eV": {"r²SCAN+rVV10": -0.79, "rev-vdW-DF2": -0.52, "RPBE": 0.51}, "agreement": "The slab's 2 methods with dispersion agree on the sign, and span 0.27 eV, or 34% of r²SCAN+rVV10's value. RPBE, without dispersion, has the opposite sign to r²SCAN+rVV10.", "zero_point_term_to_add_eV": {"r²SCAN+rVV10": 0.0}}, {"quantity": "reaction energy", "definition": "The energy of the path's end less that of the reactants apart. It's negative where the step releases energy. The product is the minimum in which this path ends, and may not be the lowest.", "eV": {"r²SCAN+rVV10": -0.2, "rev-vdW-DF2": 0.13, "RPBE": 1.5}, "agreement": "The slab's 2 methods with dispersion disagree on the sign, and span 0.33 eV, or 165% of r²SCAN+rVV10's value. RPBE, without dispersion, has the opposite sign to r²SCAN+rVV10.", "zero_point_term_to_add_eV": {"r²SCAN+rVV10": -0.09}}, {"quantity": "reaction energy to the lowest product found", "definition": "The same equation's energy, to the lowest product of a separate search over sites and conformers, which a learned potential proposed and DFT relaxed. No path to that product was calculated. This case's series take this value. Its route or site, before it relaxed: over one Ag atom. In it C76 is bonded to O77 and Ag57. It's the lower of the two in r²SCAN+rVV10, but in RPBE the product of the plain reaction energy lies lower.", "eV": {"r²SCAN+rVV10": -0.29, "rev-vdW-DF2": 0.06, "RPBE": 1.53}, "agreement": "The slab's 2 methods with dispersion disagree on the sign, and span 0.35 eV, or 121% of r²SCAN+rVV10's value. RPBE, without dispersion, has the opposite sign to r²SCAN+rVV10."}], "rate_constants": {"about": "log₁₀ of rates in s⁻¹ over one saddle at one site, by harmonic transition-state theory. Each takes its method's energies, and r²SCAN+rVV10's quantum vibrations of the atoms that the zero-point terms cover, with those under 50 cm⁻¹ raised to that. The spread is that of the methods with dispersion. It isn't the whole error, since tunnelling, other paths, anharmonic motion and the other atoms' entropy are left out. None is given where a barrier is too low for the theory, or from a molecule that the method binds by under 3kT. They haven't been checked against measurements, and aren't rates of growth or etching.", "tables": [{"of": "From the gas over the saddle. It's for a free site and an ideal gas at 1 Torr, and holds while adsorbed molecules mostly desorb again. None is given where they would mostly fill the site.", "rates": [{"celsius": 100, "log10_per_second": {"r²SCAN+rVV10": 2.0, "rev-vdW-DF2": -3.4, "RPBE": -21.7}, "spread_in_decades": 5.4}, {"celsius": 200, "log10_per_second": {"r²SCAN+rVV10": 1.8, "rev-vdW-DF2": -2.4, "RPBE": -16.9}, "spread_in_decades": 4.2}, {"celsius": 300, "log10_per_second": {"r²SCAN+rVV10": 1.8, "rev-vdW-DF2": -1.8, "RPBE": -13.7}, "spread_in_decades": 3.6}, {"celsius": 400, "log10_per_second": {"r²SCAN+rVV10": 1.7, "rev-vdW-DF2": -1.3, "RPBE": -11.4}, "spread_in_decades": 3.0}]}, {"of": "From the adsorbed complex over the saddle. The molecule can desorb instead, so this doesn't rank gases by how readily they react.", "rates": [{"celsius": 100, "log10_per_second": {"r²SCAN+rVV10": 4.1, "rev-vdW-DF2": 2.4, "RPBE": null}, "spread_in_decades": 1.7}, {"celsius": 200, "log10_per_second": {"r²SCAN+rVV10": 6.0, "rev-vdW-DF2": 4.6, "RPBE": null}, "spread_in_decades": 1.4}, {"celsius": 300, "log10_per_second": {"r²SCAN+rVV10": 7.3, "rev-vdW-DF2": 6.1, "RPBE": null}, "spread_in_decades": 1.2}, {"celsius": 400, "log10_per_second": {"r²SCAN+rVV10": 8.1, "rev-vdW-DF2": 7.2, "RPBE": null}, "spread_in_decades": 0.9}]}, {"of": "Backwards from the path's end over the saddle.", "rates": [{"celsius": 100, "log10_per_second": {"r²SCAN+rVV10": 10.3, "rev-vdW-DF2": 9.4, "RPBE": 9.6}, "spread_in_decades": 0.9}, {"celsius": 200, "log10_per_second": {"r²SCAN+rVV10": 10.6, "rev-vdW-DF2": 9.9, "RPBE": 10.1}, "spread_in_decades": 0.7}, {"celsius": 300, "log10_per_second": {"r²SCAN+rVV10": 10.8, "rev-vdW-DF2": 10.3, "RPBE": 10.4}, "spread_in_decades": 0.5}, {"celsius": 400, "log10_per_second": {"r²SCAN+rVV10": 11.0, "rev-vdW-DF2": 10.5, "RPBE": 10.6}, "spread_in_decades": 0.5}]}]}, "states": {"about": "All of these are r²SCAN+rVV10's, unless a key names another method. An atom's number is its place in the cell, and a bonded neighbour is any atom within about 1.3 times the sum of the covalent radii, which at a saddle can be a mere contact. Energies count from the surface before the step, with any arriving gas far away. An imaginary wavenumber is from DFT's curvature along a direction that the optimiser's model gave, so its size is a lower limit. Atoms' moments are Hirshfeld's. Where a molecule has no bound empty level, its LUMO is a state of its box. A d band's centre is taken from 10 eV below the Fermi level to 5 eV above. The dipole is the whole cell's, and is positive where its positive end is on top.", "in_order": [{"state": "the surface before the step", "is": "a minimum", "bonded_neighbours_Å": {"Ag52": "9 Ag at 2.87 to 2.88", "Ag53": "9 Ag at 2.87 to 2.88"}, "bader_charges_e": {"Ag52": -0.02, "Ag53": -0.02}, "work_function_eV": 4.51, "d_band_centres_from_the_fermi_level_eV": {"Ag52": -4.42, "Ag53": -4.42}, "dipole_e_Å": 0.0}, {"state": "the arriving gas", "is": "a molecule of CoC₇H₅O₂", "lengths_Å": {"Co65–C76": 1.71}, "bonded_neighbours_Å": {"Co65": "C76 1.71, C78 1.71, C67 2.05, C70 2.06, C69 2.09, C66 2.09, C68 2.09", "C76": "O77 1.15, Co65 1.71"}, "bader_charges_e": {"Co65": 0.68, "C76": 0.97}, "homo_lumo_gap_eV": {"r²SCAN+rVV10": 3.02}}, {"state": "the adsorbed complex", "is": "a minimum off the path, the lowest that was found with the gas whole, which may lie at another site", "energy_eV": -0.79, "lengths_Å": {"Co65–C76": 1.72, "Co65–Ag53": 3.25, "O77–Ag52": 3.02}, "bonded_neighbours_Å": {"Ag52": "9 Ag at 2.85 to 2.91", "Ag53": "9 Ag at 2.89 to 2.96", "Co65": "C78 1.72, C76 1.72, C70 2.06, C67 2.07, C66 2.09, C68 2.11, C69 2.11", "C76": "O77 1.15, Co65 1.72", "O77": "C76 1.15"}, "bader_charges_e": {"Ag52": 0.02, "Ag53": 0.01, "Co65": 0.68, "C76": 0.97, "O77": -1.21, "sum over the atoms from the gas": 0.02}, "work_function_eV": 3.5, "dipole_e_Å": 0.65}, {"state": "the path's start", "is": "a minimum", "energy_eV": -0.71, "lengths_Å": {"Co65–C76": 1.78, "Co65–Ag53": 3.1, "C76–Ag52": 2.41}, "other_bonds_since_the_reactants": "Ag52–Co65, Ag56–Co65 and Ag56–C78 formed"}, {"state": "the saddle", "is": "a saddle", "energy_eV": -0.08, "lengths_Å": {"Co65–C76": 2.69, "Co65–Ag53": 2.76, "C76–Ag52": 2.2}, "imaginary_wavenumber_per_cm": 140, "bonded_neighbours_Å": {"Ag52": "C76 2.20, 9 Ag at 2.88 to 2.94", "Ag53": "Co65 2.76, 9 Ag at 2.87 to 2.91", "Co65": "C78 1.74, C68 2.10, C67 2.12, C69 2.13, C66 2.14, C70 2.16, Ag56 2.71, Ag53 2.76", "C76": "O77 1.14, Ag52 2.20"}, "bader_charges_e": {"Ag52": 0.11, "Ag53": -0.02, "Co65": 0.62, "C76": 1.03, "sum over the atoms from the gas": -0.16}, "moments_muB": {"cell": 1.1, "Ag52": 0.01, "Ag53": 0.0, "Co65": 1.03, "C76": 0.01}, "work_function_eV": 4.05, "dipole_e_Å": 0.31, "other_bonds_since_the_reactants": "Ag56–Co65 and Ag56–C78 formed"}, {"state": "the path's end", "is": "a minimum", "energy_eV": -0.2, "lengths_Å": {"Co65–C76": 3.61, "Co65–Ag53": 2.79, "C76–Ag52": 2.16}, "bonded_neighbours_Å": {"Ag52": "C76 2.16, 9 Ag at 2.89 to 2.92", "Ag53": "Co65 2.79, 9 Ag at 2.88 to 2.91", "Co65": "C78 1.73, C68 2.09, C69 2.10, C67 2.12, C70 2.13, C66 2.13, Ag56 2.72, Ag57 2.75, Ag53 2.79", "C76": "O77 1.13, Ag52 2.16"}, "bader_charges_e": {"Ag52": 0.13, "Ag53": -0.01, "Co65": 0.56, "C76": 1.09, "sum over the atoms from the gas": -0.16}, "moments_muB": {"cell": 0.86, "Ag52": -0.01, "Ag53": 0.0, "Co65": 0.86, "C76": -0.01}, "work_function_eV": 4.03, "dipole_e_Å": 0.31, "other_bonds_since_the_reactants": "Ag56–Co65, Ag56–C78 and Ag57–Co65 formed"}]}, "structures": {"about": "Positions in Å of the reacting groups and the atoms that hold them, with the vacuum along +z. The slab is periodic in its plane, so two bonded atoms may be printed a cell apart. The minima and saddles are r²SCAN+rVV10's.", "the path's start": "Ag52 1.42 4.18 13.13; Ag53 2.87 6.65 13.06; Ag56 4.33 4.18 13.13; Ag57 5.78 6.68 13.02; Co65 2.93 4.87 15.60; C66 2.64 7.02 15.96; C67 1.81 6.23 16.80; C68 2.66 5.40 17.60; C69 4.00 5.69 17.24; C70 3.99 6.68 16.22; H71 2.29 7.81 15.30; H72 0.73 6.24 16.82; H73 2.33 4.68 18.33; H74 4.88 5.22 17.65; H75 4.85 7.11 15.74; C76 1.54 3.76 15.50; O77 0.75 3.05 15.96; C78 4.15 3.58 15.48; O79 4.82 2.74 15.90", "the saddle": "Ag52 1.41 4.17 13.13; Ag53 2.88 6.68 13.07; Ag56 4.35 4.17 13.04; Ag57 5.74 6.65 13.11; Co65 3.72 5.42 15.37; C66 3.32 7.45 15.92; C67 2.50 6.56 16.68; C68 3.36 5.70 17.41; C69 4.71 6.08 17.13; C70 4.69 7.15 16.22; H71 2.96 8.28 15.33; H72 1.42 6.54 16.68; H73 3.05 4.90 18.07; H74 5.59 5.60 17.53; H75 5.54 7.67 15.81; C76 1.42 4.02 15.32; O77 1.00 3.64 16.31; C78 4.36 3.80 15.46; O79 4.77 2.80 15.87", "the path's end": "Ag52 1.42 4.16 13.10; Ag53 2.88 6.67 13.10; Ag56 4.33 4.18 13.03; Ag57 5.77 6.66 13.12; Co65 4.34 5.72 15.28; C66 3.80 7.69 15.92; C67 2.97 6.72 16.56; C68 3.81 5.85 17.29; C69 5.17 6.29 17.12; C70 5.16 7.42 16.28; H71 3.45 8.53 15.35; H72 1.90 6.67 16.48; H73 3.49 5.00 17.87; H74 6.04 5.82 17.55; H75 6.02 7.99 15.96; C76 1.23 3.89 15.24; O77 1.10 3.70 16.35; C78 4.67 4.03 15.41; O79 4.89 2.98 15.85"}, "run_times": ["search for the step's paths with the learned potential PET-MAD and D3(BJ) (79 atoms): 1,237 s on 16 vCPUs (Intel Xeon).", "first guesses at the step's saddles with the learned potential PET-MAD and D3(BJ) (79 atoms): 240 s on 16 vCPUs (Intel Xeon).", "searches for saddles and their ends with a learned potential, and not DFT, 3 runs (79 atoms): 11 to 46 s each on one shared H100.", "turning groups about their bonds, with no energies: 2 s on 4 vCPUs (AMD EPYC).", "relaxations with a learned potential, and not DFT, 2 runs (79 atoms): 16 to 25 s each on one shared H100.", "checks of the proposed structures with the learned potential PET-MAD and D3(BJ), 2 runs (79 atoms): 20 to 88 s each on 8 vCPUs (AMD EPYC, Intel Xeon).", "r²SCAN+rVV10 relaxation in our DFT code, with the learned potential PET-MAD choosing the steps, 9 runs (64 to 79 atoms): 288 to 3,591 s each on 16 vCPUs (Intel Xeon).", "r²SCAN+rVV10 single point in our DFT code, with a search for lower electronic states, 12 runs (64 to 79 atoms): 741 to 3,992 s each on 16 vCPUs (AMD EPYC, AMD EPYC 9755, Intel Xeon, Intel Xeon 6975P-C, Intel Xeon Platinum 8488C).", "r²SCAN+rVV10 relaxation of a molecule in our DFT code, with the learned potential PET-MAD choosing the steps, 2 runs (15 atoms): 43 to 126 s each on 8 vCPUs (AMD EPYC).", "r²SCAN+rVV10 single point of a molecule in our DFT code, with a search for lower electronic states (15 atoms): 55 s on 8 vCPUs (AMD EPYC).", "r²SCAN+rVV10 search for saddles and their ends in our DFT code, with the learned potential PET-MAD choosing the steps (79 atoms): 6,876 s on 16 vCPUs (AMD EPYC).", "r²SCAN+rVV10 search for saddles and their ends in our DFT code, with the learned potential PET-MAD choosing the steps (79 atoms): 15,961 s on 32 vCPUs (Intel Xeon).", "r²SCAN+rVV10 single point in our DFT code, with a search for lower electronic states, 3 runs (79 atoms): 386 to 784 s each on 32 vCPUs (AMD EPYC, Intel Xeon).", "search for the lowest product with the learned potential PET-MAD and D3(BJ) (79 atoms): 280 s on 16 vCPUs (AMD EPYC).", "rev-vdW-DF2 single point in our DFT code, with a search for lower electronic states, 2 runs (64 to 79 atoms): 342 to 1,044 s each on 16 vCPUs (AMD EPYC, Intel Xeon).", "RPBE single point in our DFT code, with a search for lower electronic states, 2 runs (64 to 79 atoms): 457 to 1,125 s each on 16 vCPUs (Intel Xeon).", "rev-vdW-DF2 single point of a molecule in our DFT code, with a search for lower electronic states (15 atoms): 26 s on 8 vCPUs (AMD EPYC).", "RPBE single point of a molecule in our DFT code, with a search for lower electronic states (15 atoms): 24 s on 8 vCPUs (AMD EPYC).", "rev-vdW-DF2 single points on 3 structures in our DFT code, with a search for lower electronic states (79 atoms): 1,141 s on 32 vCPUs (Intel Xeon).", "RPBE single points on 3 structures in our DFT code, with a search for lower electronic states (79 atoms): 1,049 s on 32 vCPUs (AMD EPYC).", "r²SCAN+rVV10 force constants by finite differences in our DFT code, 2 runs (64 to 79 atoms): 1,403 to 8,697 s each on 16 vCPUs (Intel Xeon).", "r²SCAN+rVV10 force constants by finite differences in our DFT code, 2 runs (79 atoms): 5,608 to 5,700 s each on 32 vCPUs (AMD EPYC).", "r²SCAN+rVV10 force constants by finite differences in our DFT code (15 atoms): 540 s on 8 vCPUs (AMD EPYC)."]}